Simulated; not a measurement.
{"formula": "Cu2SiSe2S", "space_group": "Cmc2_1", "property": "relaxed structure and formation energy", "method": {"name": "r²SCAN", "program": "dft", "known_error": "On compounds other than oxides and halides in our tests, it missed measured formation enthalpies by 0.06 eV per atom and volumes by 1.6% on average."}, "notes": ["A learned potential took the relaxation's first steps, and DFT finished it. No distortion of lower symmetry was looked for, except any that an order of spins or orbitals brings, so the crystal may be unstable against one.", "The hull is built from a list of measured and predicted phases of these elements, in the same method. Most of those were relaxed by a learned potential and then loosely by DFT, which in a few left the potential's cell as it was.", "In our tests the cohesive energies of 22 transition metals missed by 0.4 eV per atom on average, and a compound carries its elements' errors in proportion.", "The formation energy is relative to fcc Cu, diamond Si, trigonal Se and orthorhombic S₈.", "r²SCAN puts Cu's and Ag's filled d levels too high, so such a compound's gap is typically 0.6 to 1.1 eV too narrow, and can close."], "values": {"formation_energy_eV_per_atom": -0.402, "energy_above_hull_meV_per_atom": 32, "cohesive_energy_eV_per_atom": 3.81, "band_gap_eV": 1.11, "gap_is_direct": false, "least_direct_gap_eV": 1.31, "density_g_per_cm3": 4.9, "volume_Å3_per_atom": 19.48, "magnetic_order": "none", "dimensions_of_bonding": 3, "is_polar": true, "nearest_neighbours_Å": {"Si–S": 2.21, "Si–Se": 2.25, "Cu–S": 2.27}, "neighbours": {"Cu": "1 S at 2.27 Å and 3 Se (1 at 2.39, 1 at 2.42 and 1 at 2.45 Å) [CuSSe₃ tetrahedron, angles 104 to 116°]", "Si": "2 S at 2.21 and 2.28 Å and 2 Se at 2.25 Å [SiS₂Se₂ tetrahedron]", "Se": "1 Si at 2.25 Å and 3 Cu (1 at 2.39, 1 at 2.42 and 1 at 2.45 Å)", "S": "2 Si at 2.21 and 2.28 Å and 2 Cu at 2.27 Å"}, "shortest_distances_of_other_pairs_Å": {"Cu–Cu": 3.44, "Cu–Si": 3.64, "Si–Si": 3.76}, "lowest_mixture_of_other_formulas": [{"formula": "Cu3SiSe4", "space_group": "I-42m", "share_of_atoms": 0.463, "formation_energy_eV_per_atom": -0.36, "structure_is_from": "OQMD"}, {"formula": "Cu5Si2S7", "space_group": "C2", "share_of_atoms": 0.333, "formation_energy_eV_per_atom": -0.55, "structure_is_by_analogy": true}, {"formula": "SiSe2", "space_group": "P2_1/c", "share_of_atoms": 0.153, "formation_energy_eV_per_atom": -0.526, "structure_is_by_analogy": true}, {"formula": "Cu4Si", "space_group": "P2_13", "share_of_atoms": 0.051, "formation_energy_eV_per_atom": -0.081, "structure_is_from": "our own calculations"}], "energy_above_that_mixture_meV_per_atom": 32}, "structure": {"cell": {"a": 11.426, "b": 6.575, "c": 6.224}, "sites": [["Cu", "8b", 0.1507, 0.1731, 0], ["Si", "4a", 0, 0.3394, 0.4856], ["Se", "8b", 0.1636, 0.1768, 0.3826], ["S", "4a", 0, 0.3485, 0.8522]], "relaxed_in": "r²SCAN", "before_relaxation": {"source": "a calculated one, made by putting other elements into a structure from the Materials Project or the Crystallography Open Database and relaxing it with the learned potential PET-OMat", "space_group": "Cmc2_1", "cell": {"a": 11.463, "b": 6.646, "c": 6.293}, "sites": [["Cu", "8b", 0.1486, 0.1753, 0], ["Si", "4a", 0, 0.3364, 0.4817], ["Se", "8b", 0.1647, 0.173, 0.3809], ["S", "4a", 0, 0.3525, 0.8483]]}}, "notes_on_the_results": {"notes": ["Another structure of this formula, one from our own calculations in space group Cc, lies 22 meV per atom below the crystal. That structure has a formation energy of −0.424 eV per atom and 19.6 Å³ per atom, and is listed with 12 atoms in its primitive cell. On its own mesh of k-points, that structure's gap is 1.0 eV in r²SCAN.", "The Cu₅Si₂S₇ in the mixture lies 8 meV per atom below a measured form, which is in space group Cc (COD 2107232).", "The SiSe₂ in the mixture lies 9 meV per atom below a measured form, which is in space group Ibam (COD 2107125).", "No moments survive from a start with parallel spins.", "The band gap is indirect, from a point near k = (1, 0.27, 0) to Γ. The least direct gap lies at Γ. Here k is in the reciprocal axes of the conventional cell."]}, "run_times": {"relaxation_and_ground_state": ["The learned potential PET-MAD, first guess at the structure, which DFT may not use (12 atoms): 11 s on 4 vCPUs (Intel Xeon).", "r²SCAN single point, 2 runs (12 atoms): 18 s (180 k-points) and 31 s (48 k-points, spin-polarised) on 4 vCPUs (AMD EPYC).", "r²SCAN relaxation (12 atoms, 48 k-points, 7 steps): 59 s on 4 vCPUs (AMD EPYC).", "r²SCAN single point with band energies, 3 runs (12 atoms, 48 k-points): from 20 s (bands at 25 k-points) to 36 s (bands at 64 k-points) on 4 vCPUs (AMD EPYC), summing to 78 s.", "Together these used 13 vCPU-minutes."]}}